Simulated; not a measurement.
{"formula": "SiO2", "space_group": "C2/c", "property": "point defect", "of": {"defect": "O vacancy", "site": ["O", "8f", 0.2121, 0.4331, 0.6867]}, "method": {"name": "DD-RSH-CAM supercell at one k-point, with the atoms held where r²SCAN left them after a search in PBEsol, and corrected for its size", "program": "VASP 6.6.1, with our DFT code for the band gap and the permittivities, and pydefect 0.10.1 for the correction", "known_error": "Seven anion vacancies' levels were 0.2 eV from measured ones on average."}, "notes": ["Only the nearest neighbours are listed, so longer bonds may be left out.", "In our tests on nine oxides of Zn, Cd or main-group metals, DD-RSH-CAM's gap was always wider than the measured one, by 0.7 eV on average. So this gap may be too wide, and levels may lie nearer one edge or both than is given.", "The remaining notes are on the crystal's structure and ground state.", "The gap in r²SCAN is typically 20 to 30% too narrow, by our tests."], "caution": "Some of these results are doubtful; see the notes after them.", "values": {"host_band_gap_eV": 10.88, "stable_charges": [2, 0], "further_charges_may_be_stable": true, "transition_levels": [{"charges": "+2/0", "above_valence_band_eV": 4.56, "below_conduction_band_eV": 6.32}]}, "structure": {"cell": {"a": 13.786, "b": 4.867, "c": 8.708, "beta": 128.84}, "sites": [["Si", "4e", 0, 0.0317, 0.25], ["Si", "8f", 0.1666, 0.2518, 0.1533], ["O", "8f", 0.0638, 0.2249, 0.1853], ["O", "8f", 0.1059, 0.1607, 0.9315], ["O", "8f", 0.2121, 0.4331, 0.6867]], "relaxed_in": "r²SCAN", "starting_structure": "a measured one from the Crystallography Open Database"}, "ground_state": {"method": "r²SCAN", "program": "our DFT code", "energy_above_hull_meV_per_atom": 0, "magnetic_order": "none"}, "notes_on_the_results": {"notes": ["Charges from +2 to 0 were calculated, in a supercell of 72 atoms whose images lie 9.7 Å apart. There, at one mean-value k-point, away from Γ, VASP relaxed ten defect structures with PBEsol, and then, with r²SCAN, the best at each charge that the defect held. A relaxation stops, often at its first step in the second functional, once it is predicted to gain under 4 meV more in the first or 8 meV in the second, and that gain is counted. One that runs out of steps may have up to 50 meV left. The size correction (after Kumagai and Oba) uses a static permittivity of 4.2 to 4.6 by axis. Of three sites it is on the one that is lowest at a charge of +2, by 0.14 and 0.36 eV in PBEsol. Its other charges were started only there, and on another site its levels may differ.", "VASP then ran DD-RSH-CAM on three of the defect's structures and on the perfect cell, with the atoms held. Those are the states that were stable in r²SCAN or might become so, and the hybrid hasn't tested any other charge. The valence-band top is the perfect cell's highest level, moved by r²SCAN's step from its k-point to the true top, and the gap of 10.9 eV is DD-RSH-CAM's by our DFT code. DD-RSH-CAM's share of exact exchange falls from 100% at short range to 42% at long range, which is the inverse of the crystal's electronic permittivity, and is half way between at 0.3 Å.", "As the Fermi level rises through the gap, the defect's charge goes from +2 to 0. (+2/0) lies 4.56 eV above the valence-band top and 6.32 eV below the conduction-band bottom. It takes more than one electron at once (negative U), and there the charge +1 lies 1.14 eV higher. No negative state was found to be stable in the gap.", "Counting from the valence-band top, the study from r²SCAN's energies, in HSE06's gap of 7.8 eV, has (+2/0) at 2.54 eV. That puts (+2/0) 5.23 eV below HSE06's conduction-band bottom.", "At a charge of +2, one Si atom nearby moves 1.3 Å away from the site, and then has 4 O at 1.59 to 1.86 Å, while one other Si atom moves 1.1 Å away from the site. At a charge of 0, its 2 nearest Si (at first 1.62 Å away) move by 0.1 to 0.4 Å inwards.", "At a charge of 0, DD-RSH-CAM leaves a force of 1.1 eV/Å, net of any in the perfect cell, on an atom, so that state might gain up to some tenths of an eV by relaxing.", "No run was made at a negative charge, since the search stops where PBEsol shows no level of the defect's own for more electrons, so such a state isn't ruled out.", "Another form of this crystal is 2 meV per atom lower, so this one may be unstable to a distortion that this supercell can't hold."]}, "run_times": {"this_property": ["Our DFT code, r²SCAN DFPT permittivity and Born charges with their ground state (18 atoms, 45 k-points, further k-points of its own for the field's response): 10 s on 16 vCPUs (AMD EPYC).", "Our DFT code, RPA@r²SCAN dielectric matrix at one q-point with its ground state (18 atoms, 3 k-points, 949 empty bands, 150 eV screening cutoff): 20 s on 16 vCPUs (AMD EPYC).", "Our DFT code, DD-RSH-CAM single point (18 atoms, 30 k-points): 44 s on 16 vCPUs (AMD EPYC).", "Our DFT code, DD-RSH-CAM's screened stand-in single point with band energies (18 atoms, 30 k-points, bands at 1 k-point): 47 s on 16 vCPUs (AMD EPYC).", "Our DFT code, r²SCAN single point (18 atoms, 45 k-points): 8 s on 4 vCPUs (AMD EPYC).", "Our DFT code, HSE06 single point with band energies (18 atoms, 30 k-points, bands at 1 k-point): 49 s on 16 vCPUs (AMD EPYC).", "Our DFT code, r²SCAN single point with band energies (18 atoms, 108 k-points, bands at 4 k-points): 11 s on 4 vCPUs (AMD EPYC).", "Our DFT code, r²SCAN DFPT Γ-point phonons, permittivity and Born charges with their ground state (18 atoms, 45 k-points, further k-points of its own for the field's response): 22 s on 16 vCPUs (AMD EPYC).", "pydefect, finite-size charge corrections, 10 runs: 2 to 3 s each on 4 vCPUs, summing to 21 s.", "Its runs, timed or not, include those on the perfect crystal, and the semilocal search for the defect's structures."]}}